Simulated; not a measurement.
{"formula": "H2Te2S4", "space_group": "P1", "property": "relaxed structure and formation energy", "method": {"name": "r²SCAN+rVV10", "program": "dft", "known_error": "On molecular and organic crystals with hydrogen in our tests, none with a Hubbard U, it put 14 formation energies 0.1 eV per atom below their measured enthalpies, and made volumes 5% too small, on average. Its competing phases and elements may have used any of our builds. Put on one zero, their energies agreed within 0.13 meV per atom in nine of ten, but about one magnetic run in fifty ended in another state."}, "notes": ["The values with spin–orbit coupling rest on a further run, with no atom moved. All the others leave it out.", "The hull is built from a list of measured and predicted phases of these elements, in the same method. Most of those were relaxed by a learned potential and then loosely by DFT, which in a few left the potential's cell as it was.", "The formation energy leaves out zero-point energy, which matters with so much hydrogen.", "The cohesive energy is relative to free atoms, and not to free molecules.", "A label such as H1 counts that element's sites, in the structure's order.", "Our list of phases has no other structure of this formula, so none was compared."], "caution": "Some of these results are doubtful; see the notes after them.", "structure": {"cell": {"a": 4.001, "b": 6.859, "c": 7.21, "alpha": 71.69, "beta": 88.65, "gamma": 73.63}, "sites": [["H", "1a", 0, 0, 0], ["H", "1a", 0.2953, 0.566, 0.4308], ["Te", "1a", 0.4416, 0.3129, 0.1135], ["Te", "1a", 0.5105, 0.7931, 0.645], ["S", "1a", -0.004, 1.0463, 0.6706], ["S", "1a", 0.2945, 0.4876, 0.6284], ["S", "1a", 0.6667, 0.624, 1.0066], ["S", "1a", 0.9734, 0.0106, 0.187]], "relaxed_in": "r²SCAN+rVV10", "before_relaxation": {"source": "a calculated one from the Open Quantum Materials Database", "space_group": "P1", "cell": {"a": 3.9, "b": 7.385, "c": 7.443, "alpha": 71.48, "beta": 80.69, "gamma": 76.23}, "sites": [["H", "1a", 0, 0, 0], ["H", "1a", 0.3597, 0.6023, 0.4081], ["Te", "1a", 0.2688, 0.315, 0.081], ["Te", "1a", 0.828, 0.769, 0.6497], ["S", "1a", 0.1359, 0.9931, 0.6948], ["S", "1a", 0.3664, 0.5025, 0.5967], ["S", "1a", 0.7442, 0.5934, 0.9987], ["S", "1a", 0.9336, 0.0394, 0.174]]}}, "values": {"formation_energy_eV_per_atom": 0.003, "energy_above_hull_meV_per_atom": 68, "cohesive_energy_eV_per_atom": 2.75, "band_gap_eV": 1.44, "gap_is_direct": false, "least_direct_gap_eV": 1.62, "density_g_per_cm3": 3.56, "volume_Å3_per_atom": 22.47, "magnetic_order": "none", "formation_energy_with_spin_orbit_eV_per_atom": 0.007, "band_gap_with_spin_orbit_eV": 1.42, "least_direct_gap_with_spin_orbit_eV": 1.53, "dimensions_of_bonding": 0, "is_polar": true, "nearest_neighbours_Å": {"H–S": 1.36, "Te–S": 2.34}, "neighbours": {"H1": "1 S at 1.37 Å, facing 1 S at 2.29 Å (S–H···S 170°)", "H2": "1 S at 1.36 Å, facing 1 S at 2.93 Å (S–H···S 126°)", "Te1": "2 S at 2.44 and 2.45 Å (103° apart)", "Te2": "3 S (1 at 2.34, 1 at 2.51 and 1 at 2.52 Å) [TeS₃ trigonal pyramid]", "S1": "1 H at 2.29 Å (bonded to another atom) and 1 Te at 2.34 Å", "S2 and S4": "1 H at 1.36 to 1.37 Å and 1 Te at 2.45 to 2.52 Å", "S3": "2 Te at 2.44 and 2.51 Å (107° apart)"}, "lowest_mixture_of_other_formulas": [{"formula": "H2S", "space_group": "Pbcm", "share_of_atoms": 0.375, "formation_energy_eV_per_atom": -0.175, "structure_is_from": "the Materials Project"}, {"formula": "S", "share_of_atoms": 0.375}, {"formula": "Te", "share_of_atoms": 0.25}], "energy_above_that_mixture_meV_per_atom": 68}, "notes_on_the_results": {"notes": ["DFT reaches this structure both by itself and after a learned potential has taken the relaxation's first steps. No distortion of lower symmetry was looked for, except any that an order of spins or orbitals brings, so the crystal may be unstable against one.", "The crystal's relaxation moved far from the starting structure.", "Through its 2 S, Te1 shares a corner with 1 Te (Te–S–Te 107°). Through its 3 S, Te2 shares a corner with 1 Te (Te–S–Te 107°).", "The strongest bonds, judged by their lengths, form separate H₂Te₂S₄ groups, and the shortest contact between those is H–S at 2.29 Å. Between atoms other than H it is Te–S at 2.99 Å.", "The formation energy is relative to H₂ molecules, trigonal Te and orthorhombic S₈.", "No moments survive from a start with parallel spins.", "The band gap is indirect, from the zone-boundary point k = (0, 0, 0.5) to the zone-boundary point k = (0, 0.5, 0). The least direct gap lies at a point near k = (0.06, 0.32, −0.24). Here k is in the reciprocal axes of the conventional cell.", "In our tests on crystals of molecules, so narrow a gap in r²SCAN+rVV10 was typically 25 to 40% narrower than HSE06's, which may itself be too narrow."]}, "run_times": {"relaxation_and_ground_state": ["The learned potential PET-MAD, first guess at the structure, which DFT may not use (8 atoms): 16 s on 4 vCPUs (Intel Xeon).", "r²SCAN+rVV10 single point, 3 runs (8 atoms): from 12 s (45 k-points) to 33 s (56 k-points, spin-polarised) on 4 vCPUs (Intel Xeon), summing to 76 s.", "r²SCAN+rVV10 relaxation, 5 runs (8 atoms): from 16 s (45 k-points, 8 steps) to 49 s (270 k-points, 10 steps) on 16 vCPUs (Intel Xeon), summing to 2.1 min.", "r²SCAN+rVV10 single point with band energies, 2 runs (8 atoms, 72 k-points): 9 s (bands at 59 k-points) and 12 s (bands at 185 k-points) on 16 vCPUs (Intel Xeon).", "r²SCAN+rVV10 single point with band energies (8 atoms, 72 k-points, bands at 15 k-points): 17 s on 4 vCPUs (Intel Xeon).", "r²SCAN+rVV10+SOC single point with band energies (8 atoms, 45 k-points, bands at 15 k-points): 43 s on 16 vCPUs (Intel Xeon).", "Together these used 58 vCPU-minutes."]}}